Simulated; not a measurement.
{"formula": "CeHf7O16", "space_group": "P-1", "property": "relaxed structure and formation energy", "method": {"name": "r²SCAN", "program": "dft", "known_error": "On oxides and halides in our tests, it missed measured formation enthalpies by 0.07 eV per atom and volumes by 1% on average."}, "notes": ["A learned potential took the relaxation's first steps, and DFT finished it. No distortion of lower symmetry was looked for, except any that an order of spins or orbitals brings, so the crystal may be unstable against one.", "The values with spin–orbit coupling rest on a further run, with no atom moved. All the others leave it out.", "The hull is built from a list of measured and predicted phases of these elements, in the same method. Most of those were relaxed by a learned potential and then loosely by DFT, which in a few left the potential's cell as it was.", "In our tests the cohesive energies of 22 transition metals missed by 0.4 eV per atom on average, and a compound carries its elements' errors in proportion.", "A label such as Hf1 counts that element's sites, in the structure's order.", "The formation energy is relative to fcc Ce, hcp Hf and O₂ molecules.", "Our list of phases has no other structure of this formula, so none was compared.", "The gap in r²SCAN is typically 20 to 30% too narrow, by our tests."], "caution": "Some of these results are doubtful; see the notes after them.", "values": {"formation_energy_eV_per_atom": -3.758, "energy_above_hull_meV_per_atom": 33, "cohesive_energy_eV_per_atom": 7.67, "band_gap_eV": 2.3, "density_g_per_cm3": 9.55, "volume_Å3_per_atom": 11.92, "magnetic_order": "none", "formation_energy_with_spin_orbit_eV_per_atom": -3.754, "band_gap_with_spin_orbit_eV": 2.22, "dimensions_of_bonding": 3, "is_polar": false, "nearest_neighbours_Å": {"Hf–O": 2.02, "Ce–O": 2.16}, "neighbours": {"Ce": "7 O at 2.16 to 2.40 Å", "Hf1, Hf2, Hf3, Hf4, Hf5, Hf6 and Hf7": "7 O at 2.02 to 2.37 Å", "O1, O7, O9, O15 and O16": "3 Hf at 2.03 to 2.16 Å", "O2 and O10": "2 Hf at 2.02 to 2.14 Å and 1 Ce at 2.16 to 2.18 Å", "O3, O11, O12 and O13": "4 Hf at 2.08 to 2.37 Å", "O4 and O14": "3 Hf at 2.14 to 2.32 Å and 1 Ce at 2.32 to 2.35 Å", "O5 and O6": "3 Hf at 2.14 to 2.25 Å and 1 Ce at 2.28 to 2.40 Å", "O8": "2 Hf at 2.04 and 2.08 Å and 1 Ce at 2.27 Å"}, "shortest_distances_of_other_pairs_Å": {"Hf–Hf": 3.31, "Ce–Hf": 3.4}, "lowest_mixture_of_other_formulas": [{"formula": "HfO2", "space_group": "P2_1/c", "share_of_atoms": 0.875, "formation_energy_eV_per_atom": -3.802, "structure_is_from": "the Materials Project"}, {"formula": "CeO2", "space_group": "Fm-3m", "share_of_atoms": 0.125, "formation_energy_eV_per_atom": -3.718, "structure_is_from": "the Materials Project"}], "energy_above_that_mixture_meV_per_atom": 33}, "structure": {"cell": {"a": 8.584, "b": 8.612, "c": 9.554, "alpha": 110.58, "beta": 107.66, "gamma": 105.43}, "sites": [["Ce", "2i", 0.1283, 0.1184, 0.2786], ["Hf", "2i", 0.1264, 0.6138, 0.7828], ["Hf", "2i", 0.1665, 0.9082, 0.5343], ["Hf", "2i", 0.1692, 0.4147, 0.0368], ["Hf", "2i", 0.3324, 0.5979, 0.4696], ["Hf", "2i", 0.3392, 0.0962, 0.9654], ["Hf", "2i", 0.3753, 0.3843, 0.7178], ["Hf", "2i", 0.3787, 0.8784, 0.215], ["O", "2i", 0.086, 0.6326, 0.3987], ["O", "2i", 0.0994, 0.1407, 0.9066], ["O", "2i", 0.1112, 0.6467, 0.0144], ["O", "2i", 0.1116, 0.1478, 0.5237], ["O", "2i", 0.1328, 0.3654, 0.2395], ["O", "2i", 0.1457, 0.8486, 0.7405], ["O", "2i", 0.2375, 0.4476, 0.8582], ["O", "2i", 0.2383, 0.9346, 0.356], ["O", "2i", 0.2625, 0.5519, 0.6414], ["O", "2i", 0.275, 0.0464, 0.137], ["O", "2i", 0.3675, 0.1541, 0.7632], ["O", "2i", 0.3691, 0.6546, 0.2631], ["O", "2i", 0.3919, 0.8456, 0.9838], ["O", "2i", 0.3981, 0.3623, 0.4954], ["O", "2i", 0.4131, 0.8728, 0.6079], ["O", "2i", 0.4131, 0.3733, 0.1085]], "relaxed_in": "r²SCAN", "before_relaxation": {"source": "an ordered model of a disordered alloy, made by putting other elements into a structure from the Materials Project or the Crystallography Open Database and relaxing it with the learned potential PET-OMat", "space_group": "P-1", "cell": {"a": 8.599, "b": 8.633, "c": 9.599, "alpha": 110.38, "beta": 107.42, "gamma": 105.65}, "sites": [["Ce", "2i", 0.1288, 0.1183, 0.2781], ["Hf", "2i", 0.1263, 0.6132, 0.7829], ["Hf", "2i", 0.1665, 0.9082, 0.5337], ["Hf", "2i", 0.1701, 0.4147, 0.037], ["Hf", "2i", 0.3317, 0.5987, 0.4697], ["Hf", "2i", 0.3387, 0.0965, 0.9655], ["Hf", "2i", 0.3749, 0.3846, 0.7175], ["Hf", "2i", 0.3795, 0.8792, 0.2156], ["O", "2i", 0.0852, 0.6315, 0.4029], ["O", "2i", 0.0992, 0.1393, 0.9135], ["O", "2i", 0.1112, 0.6471, 0.0137], ["O", "2i", 0.1115, 0.1479, 0.5231], ["O", "2i", 0.1335, 0.3676, 0.2413], ["O", "2i", 0.1468, 0.8498, 0.7424], ["O", "2i", 0.2311, 0.4424, 0.8537], ["O", "2i", 0.2313, 0.9294, 0.3505], ["O", "2i", 0.2686, 0.5573, 0.6461], ["O", "2i", 0.2863, 0.0549, 0.1447], ["O", "2i", 0.3658, 0.1526, 0.7615], ["O", "2i", 0.3687, 0.6536, 0.2619], ["O", "2i", 0.392, 0.8449, 0.9851], ["O", "2i", 0.398, 0.3622, 0.4961], ["O", "2i", 0.4126, 0.8746, 0.6019], ["O", "2i", 0.414, 0.3755, 0.1033]]}}, "notes_on_the_results": {"notes": ["Through its 7 O, Ce shares edges with 7 Hf, and corners with 4 Hf. Through its 7 O, each Hf shares edges with 0 to 2 Ce and 5 to 7 Hf, and corners with 0 to 2 Ce and 2 to 4 Hf.", "No moments survive from a start with parallel spins.", "Whether the band gap is direct is left open, since the calculated cell is nearly 4 copies of a smaller one, whose bands it folds together."]}, "run_times": {"relaxation_and_ground_state": ["The learned potential PET-MAD, first guess at the structure, which DFT may not use (48 atoms): 17 s on 4 vCPUs (Intel Xeon).", "r²SCAN single point (48 atoms, 3×3×3 k-mesh, spin-polarised): 2.6 min on 16 vCPUs (Intel Xeon).", "r²SCAN single point, 2 runs (48 atoms): 2.1 min (12 k-points) and 4.2 min (80 k-points) on 4 vCPUs (AMD EPYC).", "r²SCAN relaxation (48 atoms, 3×3×3 k-mesh, 9 steps): 22 s on one H100 GPU.", "r²SCAN single point with band energies, 2 runs (48 atoms, 3×3×3 k-mesh): 75 s (bands at 63 k-points) and 4.3 min (bands at 97 k-points) on 16 vCPUs (AMD EPYC).", "r²SCAN single point with band energies (48 atoms, 3×3×3 k-mesh, bands at 30 k-points): 6.5 min on 4 vCPUs (Intel Xeon Platinum 8488C).", "r²SCAN+SOC single point with band energies (48 atoms, 12 k-points, bands at 13 k-points): 9.1 min on 16 vCPUs (AMD EPYC).", "Together these used 5.5 vCPU-hours and 22 s of an H100."]}}